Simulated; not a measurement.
{"formula": "Ni0.5Fe1.5GeO4", "space_group": "Fd-3m", "property": "random alloy", "of": {"alloy": "(Ni1-xFex)2GeO4", "x": 0.75}, "method": {"name": "r²SCAN+U (U = 2.5 eV on Fe and 2.4 eV on Ni) on a special quasirandom cell of 56 atoms, at 0 K and without the entropy of mixing; the gap is HSE06's without spin–orbit coupling, from that cell's highest filled level to its lowest empty one", "program": "The DFT code, and icet 4.0 for the arrangement", "known_error": "In our tests on 44 magnetic insulators of 3d metals, HSE06 missed the measured gap, mostly an edge of absorption, by 0.7 eV on average, and was usually too wide."}, "notes": ["Those differ slightly, which adds to the error of any difference between the runs, and can by itself fail a check.", "The gap is that of one small arrangement, whose outermost levels may lie on a few atoms, so it can differ in a larger cell.", "r²SCAN+U can choose the wrong magnetic order for an end member, or give one to a crystal that really has none.", "The cell holds only 4 Ni atoms, so it is a rough stand-in for a random alloy.", "The distances are means over each shared site's 6 nearest atoms.", "The formation energy is relative to Fe's fitted energy, Ni's fitted energy, diamond Ge and O₂'s fitted energy.", "Our list of phases has no other structure of this formula, so none was compared."], "values": {"band_gap_eV": 2.04, "mixing_energy_meV_per_atom": 3.5, "interaction_parameter_eV_per_shared_site": 0.065, "formation_energy_eV_per_atom": -1.683, "net_spin_moment_μB_per_atom": 0.0, "mean_sizes_of_spin_moments_in_atomic_spheres_μB": {"Fe": 3.47, "Ni": 1.71, "O": 0.06}, "density_g_per_cm3": 5.63, "volume_Å3_per_atom": 10.53, "volume_above_vegards_law_percent": 0.0, "mean_nearest_neighbour_distances_Å": {"Ni–O": 2.09, "Fe–O": 2.13}}, "structure": {"origin_choice": 2, "cell": {"a": 8.386}, "sites": [[{"Ni": 0.25, "Fe": 0.75}, "16c", 0, 0, 0], ["Ge", "8b", 0.375, 0.375, 0.375], ["O", "32e", 0.2526, 0.2526, 0.2526]], "relaxed_in": "r²SCAN+U", "starting_structure": "one between the relaxed Ni2GeO4 and Fe2GeO4, both begun in the structure of Ni2GeO4, which is a calculated one from the Materials Project"}, "ground_state": {"method": "r²SCAN+U", "program": "dft", "energy_above_hull_meV_per_atom": 3}, "notes_on_the_results": {"notes": ["The cell's spins were started in the antiferromagnetic order that was found for Fe2GeO4, with its ions' orbitals filled as in the end members. No other start was tried, so a lower state may exist, and a real alloy's spins may be disordered. The mixing energy is taken from each end member's own lowest state, which for Ni2GeO4 is antiferromagnetic.", "The structure is the supercell's average, in Ni2GeO4's symmetry, and the atoms lie up to 0.06 Å from its sites. A learned potential took the relaxation's first steps, and DFT finished it."]}, "run_times": {"this_property": ["r²SCAN+U single point, 24 runs: from 4 s (14 atoms, 4×4×4 k-mesh, spin-polarised) to 78 s (28 atoms, 216 k-points, spin-polarised) on 4 vCPUs, summing to 7.9 min.", "r²SCAN+U single point, 3 runs (spin-polarised): from 13 s (28 atoms, 32 k-points, light settings) to 9.8 min (56 atoms, 96 k-points) on 16 vCPUs (AMD EPYC), summing to 10 min.", "r²SCAN+U relaxation, 2 runs (14 atoms, 4×4×4 k-mesh, spin-polarised): 8 s (5 steps) and 28 s (6 steps) on 4 vCPUs.", "r²SCAN+U relaxation, 6 runs (spin-polarised): from 13 s (14 atoms, 4×4×4 k-mesh, 4 steps) to 6.9 min (56 atoms, 3×3×3 k-mesh, 4 steps) on 16 vCPUs (AMD EPYC), summing to 10 min.", "r²SCAN+U single point with band energies (28 atoms, 216 k-points, bands at 64 k-points, spin-polarised): 4 s on one H100 GPU.", "r²SCAN+U single point with band energies (28 atoms, 216 k-points, bands at 6 k-points, spin-polarised): 54 s on 4 vCPUs (AMD EPYC 9R45).", "r²SCAN+U single point with band energies, 4 runs (spin-polarised): from 49 s (28 atoms, 216 k-points, bands at 10 k-points) to 13 min (56 atoms, 96 k-points, bands at 96 k-points) on 16 vCPUs (AMD EPYC), summing to 25 min.", "The learned potential PET-OMat, first guess at the structure, which DFT may not use (14 atoms): 10 s on 4 vCPUs (AMD EPYC).", "r²SCAN+U search for the lowest filling of the orbitals, 3 runs (spin-polarised, light settings): from 31 s (28 atoms, 8 k-points) to 2.6 min (14 atoms, 16 k-points) on 4 vCPUs (AMD EPYC), summing to 4.2 min.", "The learned potential PET-OMat, relaxations of the shaken end members, with the choice of their supercell (56 atoms): 20 s on 4 vCPUs (Intel Xeon).", "icet and the learned potential PET-OMat, search for a special quasirandom structure, and its relaxation to start DFT from (56 atoms): 21 s on 4 vCPUs (Intel Xeon).", "HSE06 single point with band energies (56 atoms, 12 k-points, bands at 1 k-point, spin-polarised): 5.4 min on 32 vCPUs (AMD EPYC).", "PBEsol+U single point, 2 runs (56 atoms, 8 k-points, spin-polarised): 40 to 49 s each on 16 vCPUs (AMD EPYC).", "PBEsol+U search for the lowest filling of the orbitals (56 atoms, 8 k-points, spin-polarised, light settings): 11 min on 16 vCPUs (AMD EPYC).", "HSE06 single point with band energies (56 atoms, 12 k-points, bands at 1 k-point, spin-polarised): 31 min on 32 vCPUs (Intel Xeon).", "Together these used 36 vCPU-hours and 4 s of an H100.", "Its runs, timed or not, include those on its pure end members."]}}